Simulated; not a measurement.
{"material": "amorphous SiO₂/largely crystalline HfO₂ with an oxide layer of 50% Pm and 50% Sm, at 10.9×10¹⁴ cations/cm²", "family": "thinner and thicker dipole layers between amorphous silica and largely crystalline hafnia", "design": {"dopant": "Pm", "codopant": "Sm", "share": 50, "cations": 12}, "added_cations_1e14_per_cm2": {"Pm": 5.44, "Sm": 5.44}, "method": "Learned potentials made this structure. NEP89 quenched the two films, and PET-MAD relaxed them, and then, with every mass set to 25 u, melted the middle of the stack at 5000 K, held it at 3200 K for 4.5 ps, cooled it to 1400 K in 9 ps and then to 100 K, and relaxed it. r²SCAN in our DFT code at 500 eV (PAW, Γ point, dipole correction) then relaxed it for up to 12 steps, towards 0.12 eV/Å. Atoms tagged 0 stayed where the potentials put them, and those tagged 2 moved as one body. The undoped stacks' and crystalline oxides' values were calculated beforehand in our DFT code, with the same PAW files. A threshold shift is the vacuum step of a blank, which is the same stack with a layer of HfO₂, less this stack's. The learned potential is poor for open 4f shells, so it melted La in place of Pm, and only the DFT relaxation tells the two apart. There Pm is trivalent, with its 4f electrons held in the core, so their levels are left out of the gap. The learned potential is poor for open 4f shells, so it melted Y in place of Sm, and only the DFT relaxation tells the two apart. There Sm is trivalent, with its 4f electrons held in the core, so their levels are left out of the gap. The blank's layer has as many cations as this one. What HSE06 adds to the blank is taken from a blank with eight. No cell was tested for whether bonds still join the silica to the hafnia.", "check_against_measurements": "At this dose the method failed its check. With La, Al and Y, mean shifts from the blank were 0.37 V off, where predicting no shift gives 0.29, though the three came out in the measured order. From the stack with no layer, which wasn't the check's zero, they were 0.20 V off. The measured values were interpolated or scaled from other doses, and the other elements and quantities are unchecked at this one. No measured shift was compared for Pm. No measured shift was compared for Sm.", "limits": "There is no silicon channel, gate metal or fixed charge, and the layer was put at the interface by hand. The potentials have no explicit long-range electrostatics. PET-MAD's energies favour large dipoles more than r²SCAN's do, so it probably exaggerates differences between layers. The slab's free faces can set its gap. The melt's height is fixed by an assumed volume for each oxide, which the added thickness mostly repeats.", "note": "This is one small glass. Its step scatters from glass to glass by 0.6 to 1.2 V, depending on the layer, so only the mean of many is a prediction. A state's shares are as our DFT code divides it among the atoms, and another division would give other shares.", "caution": "Some of these results are doubtful; see the notes after them.", "zero_of_the_shifts": "The blank only adds HfO₂ to HfO₂, which should shift nothing, yet its vacuum step lies 0.41 ± 0.05 V from that of the stack with no layer, for an unknown cause. So the zero of these shifts is unsure by about that much, and those from the blank were mostly more negative than the measured ones.", "threshold_shift_of_all_cells_V": {"mean": -0.766, "standard_error": 0.071, "cells": 128, "mean_from_the_stack_with_no_layer": -0.356}, "r2SCAN": {"vacuum_step_hafnia_less_silica_eV": -0.512, "slab_gap_eV": 4.271, "highest_filled_state_shares": {"Si": 0.0, "O": 0.94, "Hf": 0.04, "Pm": 0.01, "Sm": 0.01}, "lowest_empty_state_shares": {"Si": 0.0, "O": 0.41, "Hf": 0.58, "Pm": 0.0, "Sm": 0.01}, "threshold_shift_V": -2.049, "largest_force_left_eV_per_angstrom": 0.218, "dopants": {"Pm": {"effective_coordination_number": 5.62, "oxygen_bond_angstrom": 2.405, "share_of_its_oxygens_on_Si": 0.45, "share_of_its_oxygens_on_Hf": 0.58}, "Sm": {"effective_coordination_number": 5.38, "oxygen_bond_angstrom": 2.334, "share_of_its_oxygens_on_Si": 0.52, "share_of_its_oxygens_on_Hf": 0.45}}, "Si_O_Si_bridges": 38, "oxygens_on_one_Si": 20, "O_O_bonds": 0}, "structure_from_the_learned_potentials": {"cell_angstrom": [10.5, 10.5, 30.0], "elements": "Si O O O O O Si Si Si O O Si O O O O Si O Si O O Si Si O O O Si O O Si O O Si Si O Si O Si O O Si Si Si O O O O O Si O O O O O O O O O Si O O O Si O Si O Si O O O Si O Hf Hf Hf O O O O O O O O O O O O Hf Hf Hf O O Hf Hf Hf O Hf Hf O Hf Hf O O O O O Hf O O O Hf Hf O Hf O O O Hf O Hf O O O O O O O O Hf O O O O O O Hf Hf Hf O Hf O O O O O Pm Sm O O O Pm Sm O Pm O O Sm O Sm Sm Pm Pm Sm O O Pm O O O O O O O O", "tags": "111000101110100101011000000101000111100011001001010100101011011010010101222211222112211111121122212121211122111121112212211112222212212122211122111111111111111111111111111111", "positions_angstrom": [[8.533, 4.152, 10.736], [9.127, 5.216, 9.61], [1.988, 9.537, 9.788], [1.648, 9.165, 5.406], [3.771, 7.743, 5.028], [7.476, 1.032, 5.669], [6.053, 4.404, 14.724], [8.667, 5.42, 8.082], [3.458, 9.238, 10.235], [2.192, 4.347, 14.063], [7.064, 3.777, 10.07], [5.131, 8.196, 5.815], [1.336, 7.758, 15.829], [7.151, 5.95, 7.962], [3.136, 3.356, 6.972], [6.808, 7.425, 11.837], [9.757, 3.975, 6.06], [8.313, 4.792, 12.164], [4.71, 3.02, 6.944], [4.936, 2.643, 11.167], [1.874, 4.206, 9.224], [0.182, 9.459, 6.022], [2.316, 7.725, 5.724], [6.136, 0.165, 7.691], [9.752, 8.157, 5.685], [8.655, 4.036, 7.248], [6.038, 0.501, 6.132], [3.355, 5.043, 11.302], [9.465, 2.635, 5.255], [1.936, 5.223, 10.515], [4.958, 1.707, 6.006], [1.26, 6.576, 5.305], [10.224, 6.617, 5.87], [1.238, 5.402, 13.287], [4.892, 8.776, 13.909], [5.889, 2.687, 9.896], [9.718, 0.966, 12.664], [5.891, 5.716, 6.974], [1.317, 1.88, 8.273], [0.708, 3.971, 6.777], [6.118, 10.403, 9.271], [3.765, 9.772, 13.323], [0.189, 0.71, 8.432], [9.818, 6.382, 7.441], [1.437, 1.997, 11.599], [0.458, 9.828, 7.598], [9.933, 0.17, 5.306], [6.697, 1.242, 10.0], [9.016, 1.282, 6.023], [9.441, 2.8, 10.782], [6.062, 6.858, 5.799], [10.302, 0.463, 9.988], [9.345, 1.273, 7.643], [4.539, 5.926, 7.865], [3.924, 7.73, 9.7], [2.402, 7.455, 7.335], [9.146, 8.066, 10.978], [9.585, 5.311, 5.132], [10.414, 1.586, 11.332], [1.532, 6.655, 9.949], [4.741, 8.423, 7.386], [4.574, 10.288, 9.742], [1.363, 8.176, 14.247], [5.104, 2.772, 8.488], [7.661, 8.669, 11.208], [5.697, 9.625, 5.309], [1.774, 3.389, 7.842], [0.877, 4.942, 11.763], [5.662, 4.224, 6.374], [7.651, 9.856, 12.3], [3.788, 7.325, 8.142], [7.026, 9.163, 9.759], [4.256, 4.352, 24.532], [7.756, 9.605, 24.55], [6.005, 1.688, 23.435], [7.756, 0.573, 23.158], [4.684, 7.866, 16.604], [9.517, 6.022, 16.971], [6.007, 8.31, 24.919], [4.256, 3.099, 22.947], [7.759, 8.354, 22.965], [4.126, 6.999, 19.178], [7.334, 9.661, 17.507], [6.003, 5.5, 24.965], [6.002, 0.254, 24.971], [1.355, 7.314, 18.617], [6.044, 1.928, 21.357], [2.445, 5.782, 19.416], [4.184, 8.315, 20.762], [7.283, 5.875, 20.15], [6.121, 7.449, 21.224], [4.256, 0.572, 23.15], [0.862, 3.341, 20.786], [0.436, 1.345, 17.143], [4.255, 9.607, 24.547], [0.755, 0.573, 23.151], [0.755, 4.354, 24.537], [7.871, 2.275, 20.553], [4.258, 8.352, 22.964], [6.203, 0.385, 18.565], [7.754, 4.352, 24.536], [0.557, 10.156, 18.396], [2.505, 0.256, 24.968], [8.151, 8.375, 14.993], [7.438, 0.09, 20.268], [3.001, 5.124, 17.575], [2.507, 6.942, 23.444], [9.502, 3.06, 24.91], [8.368, 4.188, 20.033], [4.831, 9.641, 19.446], [4.541, 3.124, 20.702], [0.887, 0.332, 20.341], [9.508, 8.313, 24.921], [8.027, 8.815, 20.91], [2.77, 4.025, 20.387], [9.948, 0.158, 15.832], [7.756, 5.828, 23.152], [9.505, 1.691, 23.439], [10.424, 8.556, 13.629], [9.507, 6.944, 23.445], [2.507, 5.501, 24.965], [2.318, 9.403, 20.37], [9.733, 1.849, 21.277], [9.133, 6.946, 21.402], [2.223, 1.706, 21.3], [2.507, 3.061, 24.903], [0.751, 3.1, 22.953], [9.506, 0.256, 24.972], [2.506, 1.69, 23.434], [7.755, 3.101, 22.95], [7.533, 2.051, 18.588], [9.505, 5.501, 24.965], [0.757, 5.825, 23.151], [8.101, 7.676, 19.297], [0.756, 8.351, 22.963], [4.887, 6.146, 17.428], [0.755, 9.607, 24.546], [6.006, 6.943, 23.444], [6.004, 3.058, 24.904], [9.081, 10.105, 14.067], [5.064, 0.443, 16.819], [5.657, 4.688, 20.572], [4.257, 5.826, 23.146], [2.506, 8.313, 24.917], [3.612, 9.04, 11.836], [6.64, 1.618, 12.824], [0.891, 5.402, 16.242], [10.41, 5.665, 14.181], [5.159, 3.379, 13.828], [0.603, 5.212, 20.132], [9.297, 8.352, 17.25], [3.207, 2.895, 12.48], [5.169, 4.62, 16.104], [8.337, 4.032, 17.286], [6.674, 5.72, 18.227], [7.323, 0.532, 14.608], [0.556, 7.629, 20.697], [7.452, 3.742, 15.157], [0.285, 8.248, 9.634], [8.406, 6.552, 13.401], [2.781, 9.137, 17.642], [4.037, 2.463, 16.744], [6.205, 9.365, 15.618], [6.272, 5.873, 14.039], [2.282, 1.009, 16.728], [4.704, 6.748, 12.455], [2.036, 6.906, 13.354], [4.727, 2.218, 18.91], [9.92, 9.534, 20.847], [4.167, 0.826, 13.267], [0.674, 2.117, 19.178], [0.079, 3.304, 16.714], [2.362, 9.474, 14.1], [2.63, 6.929, 21.272]]}, "structure_after_r2SCAN": {"cell_angstrom": [10.5, 10.5, 30.0], "elements": "Si O O O O O Si Si Si O O Si O O O O Si O Si O O Si Si O O O Si O O Si O O Si Si O Si O Si O O Si Si Si O O O O O Si O O O O O O O O O Si O O O Si O Si O Si O O O Si O Hf Hf Hf O O O O O O O O O O O O Hf Hf Hf O O Hf Hf Hf O Hf Hf O Hf Hf O O O O O Hf O O O Hf Hf O Hf O O O Hf O Hf O O O O O O O O Hf O O O O O O Hf Hf Hf O Hf O O O O O Pm Sm O O O Pm Sm O Pm O O Sm O Sm Sm Pm Pm Sm O O Pm O O O O O O O O", "tags": "111000101110100101011000000101000111100011001001010100101011011010010101222211222112211111121122212121211122111121112212211112222212212122211122111111111111111111111111111111", "positions_angstrom": [[8.583, 4.058, 10.61], [9.178, 5.232, 9.592], [1.95, 9.556, 9.522], [1.648, 9.165, 5.406], [3.771, 7.743, 5.028], [7.476, 1.032, 5.669], [5.869, 4.186, 14.646], [8.667, 5.42, 8.082], [3.342, 9.245, 10.139], [2.193, 4.274, 14.051], [7.198, 3.68, 9.802], [5.131, 8.196, 5.815], [1.045, 7.79, 15.717], [7.151, 5.95, 7.962], [3.136, 3.356, 6.972], [6.705, 7.185, 11.754], [9.757, 3.975, 6.06], [8.247, 4.554, 12.058], [4.71, 3.02, 6.944], [5.09, 2.775, 11.196], [1.871, 4.196, 9.216], [0.182, 9.459, 6.022], [2.316, 7.725, 5.724], [6.136, 0.165, 7.691], [9.752, 8.157, 5.685], [8.655, 4.036, 7.248], [6.038, 0.501, 6.132], [3.377, 4.999, 11.242], [9.465, 2.635, 5.255], [1.943, 5.194, 10.507], [4.958, 1.707, 6.006], [1.26, 6.576, 5.305], [10.224, 6.617, 5.87], [1.225, 5.327, 13.288], [4.73, 8.62, 13.645], [5.95, 2.677, 9.858], [9.402, 0.938, 12.498], [5.891, 5.716, 6.974], [1.317, 1.88, 8.273], [0.708, 3.971, 6.777], [6.036, 10.346, 9.263], [3.588, 9.646, 13.172], [0.189, 0.71, 8.432], [9.818, 6.382, 7.441], [1.338, 1.784, 11.668], [0.458, 9.828, 7.598], [9.933, 0.17, 5.306], [6.642, 1.163, 10.025], [9.016, 1.282, 6.023], [9.576, 2.783, 10.572], [6.062, 6.858, 5.799], [10.255, 0.392, 9.956], [9.345, 1.273, 7.643], [4.539, 5.926, 7.865], [3.926, 7.746, 9.687], [2.402, 7.455, 7.335], [8.998, 8.041, 10.818], [9.585, 5.311, 5.132], [10.314, 1.495, 11.278], [1.585, 6.643, 9.987], [4.741, 8.423, 7.386], [4.492, 10.316, 9.766], [1.221, 8.15, 14.133], [5.104, 2.772, 8.488], [7.493, 8.466, 11.139], [5.697, 9.625, 5.309], [1.774, 3.389, 7.842], [0.928, 4.821, 11.756], [5.662, 4.224, 6.374], [7.397, 9.672, 12.22], [3.788, 7.325, 8.142], [6.81, 9.02, 9.72], [4.044, 4.021, 24.218], [7.544, 9.273, 24.237], [5.794, 1.356, 23.122], [7.544, 0.241, 22.844], [4.366, 7.612, 16.436], [9.154, 5.948, 16.684], [5.795, 7.979, 24.606], [4.045, 2.768, 22.634], [7.548, 8.022, 22.651], [4.055, 6.664, 19.019], [7.132, 9.492, 17.367], [5.792, 5.168, 24.651], [5.79, -0.078, 24.658], [1.346, 6.902, 18.168], [5.809, 1.567, 21.046], [2.385, 5.442, 19.243], [4.006, 8.059, 20.478], [7.272, 5.672, 19.985], [5.974, 7.194, 20.908], [4.044, 0.24, 22.836], [0.652, 3.056, 20.509], [0.184, 1.188, 16.943], [4.043, 9.275, 24.233], [0.543, 0.242, 22.837], [0.544, 4.022, 24.224], [7.648, 2.149, 20.292], [4.046, 8.02, 22.65], [5.976, 0.253, 18.366], [7.542, 4.02, 24.222], [0.261, 9.846, 18.123], [2.294, -0.075, 24.654], [8.028, 8.223, 14.824], [7.375, -0.032, 19.961], [3.034, 4.709, 17.454], [2.295, 6.61, 23.131], [9.29, 2.729, 24.597], [8.349, 3.99, 19.706], [4.742, 9.43, 19.305], [4.411, 2.878, 20.46], [0.684, 0.039, 20.076], [9.297, 7.981, 24.607], [7.827, 8.688, 20.622], [2.606, 3.796, 20.388], [9.727, -0.023, 15.643], [7.544, 5.496, 22.838], [9.293, 1.359, 23.126], [10.375, 8.588, 13.395], [9.295, 6.612, 23.132], [2.296, 5.169, 24.652], [2.129, 9.119, 19.902], [9.502, 1.619, 20.977], [8.894, 6.556, 21.113], [1.991, 1.38, 21.005], [2.295, 2.729, 24.589], [0.539, 2.768, 22.64], [9.295, -0.076, 24.658], [2.294, 1.358, 23.12], [7.543, 2.769, 22.637], [7.242, 1.976, 18.324], [9.294, 5.169, 24.652], [0.545, 5.493, 22.838], [8.258, 7.579, 19.058], [0.544, 8.019, 22.65], [4.772, 5.922, 17.271], [0.544, 9.276, 24.233], [5.794, 6.611, 23.13], [5.793, 2.727, 24.591], [8.891, 9.965, 13.876], [4.832, 0.267, 16.635], [5.734, 4.292, 20.395], [4.045, 5.494, 22.833], [2.294, 7.981, 24.604], [3.248, 8.961, 11.724], [6.41, 1.299, 12.665], [0.676, 5.304, 16.32], [10.368, 5.539, 14.125], [5.088, 2.895, 14.047], [0.476, 4.873, 19.648], [9.091, 8.302, 16.957], [3.141, 2.835, 12.431], [5.349, 4.219, 16.21], [8.028, 3.955, 17.101], [6.588, 5.682, 18.094], [7.177, 0.417, 14.504], [0.253, 7.331, 20.18], [7.48, 4.095, 14.813], [0.188, 8.164, 9.522], [8.139, 6.066, 13.643], [2.468, 8.908, 17.338], [3.85, 2.277, 16.529], [5.992, 9.183, 15.451], [5.631, 5.603, 13.888], [2.033, 0.907, 16.518], [4.555, 6.755, 12.24], [1.957, 6.852, 13.333], [4.466, 2.029, 18.664], [9.723, 9.311, 20.727], [4.097, 0.656, 13.025], [0.504, 1.814, 18.936], [-0.312, 3.136, 16.633], [2.288, 9.415, 14.119], [2.389, 6.684, 20.968]]}, "notes_on_the_results": {"known_limit": "Where our DFT code holds a lanthanide's 4f shell in the core, it uses pslibrary's PAW files with an added f projector. That projector was set by agreement with VASP, so a repeat in VASP isn't wholly independent. "}, "run_times": ["melt and quench of 2 cells with the learned potential PET-MAD, 64 runs (174 atoms): 3,325 to 5,804 s each on 4 vCPUs (AMD EPYC, Intel Xeon).", "r²SCAN relaxation in our DFT code, 128 runs (174 atoms): 193 to 1,130 s each on 16 vCPUs (AMD EPYC, Intel Xeon).", "HSE06 single point in our DFT code, 4 runs (174 atoms): 570 to 1,102 s each on 16 vCPUs (AMD EPYC, Intel Xeon)."]}